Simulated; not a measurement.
{"series": "cyclo[CCH2CH2CH(O)CHCH2CH2CH]*, on the clean faces of conductors", "what_changes": "the face", "about": "These values are gathered from the members' own records, and the series may have further members that aren't given here. A pair of members is compared in the methods that have both. The methods disagree on it if two put it in opposite orders, each by more than any stated margin, and it's otherwise too close to tell if one is within that margin. Signs are counted likewise. A percentage is null where the mean size is within the margin. Agreement between methods doesn't show that they're right.", "quantities": [{"quantity": "the energy of H2O(g) + 8 CH4(g) → cyclo[CCH2CH2CH(O)CHCH2CH2CH]* + 11.5 H2(g), in eV", "methods_and_checks": ["Plane-wave PAW DFT. rev-vdW-DF2 made the structures and vibrations, from starts that learned potentials proposed, and r²SCAN+rVV10, optB88-vdW and RPBE are single points on those structures. optB88-vdW is close kin to rev-vdW-DF2, so their agreement shows little, and RPBE has no dispersion, so it binds large fragments too weakly. A star marks what is adsorbed. Each fragment is alone in its cell on a clean face, where a film that grows is crowded and rough. Energies are electronic, with no zero-point energy unless they say so. Against 9 binding energies of H, O and small molecules on Ru, Rh and Ir, derived from measurements, the mean absolute error was 0.33 eV (29% of the mean size) in rev-vdW-DF2, 0.49 (43%) in r²SCAN+rVV10, 0.33 (29%) in optB88-vdW and 0.29 (25%) in RPBE. In rev-vdW-DF2, all of them were too strong. RPBE's error is mostly that of NH₃ and two alkanes, which it binds too weakly or not at all. In rev-vdW-DF2, 7 differences between them of over 0.2 eV (0.61 on average) were 25% off, and 100% had the right sign. So rev-vdW-DF2 missed our pass mark (0.2 eV and 25%, with differences under 50% off and 85% right in sign). Trends between faces are barely tested. No measured case had a halogen, a precursor or a large ligand, or was on Mo or a compound."], "members": [{"member": "Rh(111)", "rev-vdW-DF2": 7.0, "r²SCAN+rVV10": 7.61, "optB88-vdW": 7.04, "RPBE": 10.63}, {"member": "Rh(211)", "rev-vdW-DF2": 6.62, "r²SCAN+rVV10": 7.35, "optB88-vdW": 6.59, "RPBE": 9.86}, {"member": "Ru(0001)", "rev-vdW-DF2": 6.35, "r²SCAN+rVV10": 6.98, "optB88-vdW": 6.49, "RPBE": 10.0}], "agreement": {"margin": 0.05, "all methods but RPBE": {"on_each_member's_sign": {"agree": 3, "disagree": 0}, "on_each_pair's_order": {"agree": 3, "disagree": 0}}, "all methods": {"on_each_member's_sign": {"agree": 3, "disagree": 0}, "on_each_pair's_order": {"agree": 2, "disagree": 1}}, "r²SCAN+rVV10 against rev-vdW-DF2": {"on_each_member's_sign": {"agree": 3, "disagree": 0}, "on_each_pair's_order": {"agree": 3, "disagree": 0}, "mean_difference": 0.657, "mean_absolute_difference_as_percent_of_the_mean_size": 9.9, "mean_absolute_difference_in_changes_between_members_as_percent_of_their_mean_size": 18.5}, "optB88-vdW against rev-vdW-DF2": {"on_each_member's_sign": {"agree": 3, "disagree": 0}, "on_each_pair's_order": {"agree": 3, "disagree": 0}, "mean_difference": 0.05, "mean_absolute_difference_as_percent_of_the_mean_size": 1.1, "mean_absolute_difference_in_changes_between_members_as_percent_of_their_mean_size": 26.2}, "RPBE against rev-vdW-DF2": {"on_each_member's_sign": {"agree": 3, "disagree": 0}, "on_each_pair's_order": {"agree": 2, "disagree": 1}, "mean_difference": 3.51, "mean_absolute_difference_as_percent_of_the_mean_size": 52.7, "mean_absolute_difference_in_changes_between_members_as_percent_of_their_mean_size": 63.1}}}]}